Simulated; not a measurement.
{"material": "amorphous Si₀.₇Ge₀.₃O₂ on GaN", "family": "amorphous insulators on GaN and silicon carbide", "design": {"channel": "GaN", "host": "Si", "guest": "Ge", "share": 0.3, "nitrogen": 0}, "what": "one cell of amorphous Si₀.₇Ge₀.₃O₂", "formula": "Ge12O80Si28", "method": "Quenched from the melt with the learned potential PET-MAD, which also gave the vibrations, and relaxed with its cell in r²SCAN (our DFT code). The gap with vibrations is from one snapshot, so its difference from the gap at rest is noisy. A gap is at Γ. It passes over one filled level for every 20 anions, and up to as many empty ones that are spread over fewer than ten atoms. The optical permittivity is from r²SCAN in VASP.", "check_against_measurements": {"summary": "Barriers for holes were compared with 18 photoemission values from three groups, mostly of simple oxides on GaN. A change of insulator within one group's values was 0.63 eV off, against 1.03 eV for predicting no change, but among the metal oxides alone it was hardly better than predicting no change. Barriers for electrons failed the same check (1.6 eV off, no better than no change), and oxynitrides, the interface's own dipole and the other properties are unchecked.", "properties": {"barrier for holes": {"bar": "missed, with an error in a change of 0.63 eV, where 0.5 was allowed and predicting no change gives 1.03", "least_change_taken_as_resolved": "0.65 eV"}}, "failed": {"barrier for electrons": "an error in a change of 1.63 eV, against a bar of 0.50 and 1.60 for predicting no change"}}, "known_limit": "Against 12 measured cases on GaN and SiC, ten of this method's conduction edges were within about 0.8 eV, as often high as low. MgO's was about 3 eV too low, and that of an oxide of Al and Ti 1.5 eV too high. So a change in the barrier for electrons between insulators was no better than predicting none.", "caveats": ["By our own rule, a cell is partly crystallised if its cations' strongest Bragg peak is over half a perfect crystal's. Glassy ones have 0.15 to 0.4 of it, and some lie between.", "The hybrid's gaps of these glasses can miss those of real films by about 2 eV either way. Silica's is 9.9 eV against a measured 8.9 (Afanas'ev and Stesmans, 2000), and MgO's barriers on GaN are 2.3 eV for holes and 0.1 for electrons, against a measured 1.2 and 2.8 (Supardan and colleagues, 2019)."], "quench_ps": 13.8, "partly_crystallised": false, "density_g_cm3": 2.514, "optical_permittivity_zz": 2.16, "gap_ev": {"r2scan": 5.115, "hse06": 6.338, "dielectric_dependent_pbe0": 9.459, "dielectric_dependent_pbe0_with_vibrations": 8.903}, "cations": {"Ge": {"anions_around": 4.0, "median_bond_angstrom": 1.746}, "Si": {"anions_around": 4.0, "median_bond_angstrom": 1.624}}, "largest_force_left_ev_angstrom": 0.028, "structure_from_learned_potential": {"lattice_angstrom": [[12.463, 0.0, 0.0], [0.0, 12.463, 0.0], [0.0, 0.0, 12.463]], "sites_fractional": [["O", 0.9538, 0.5649, 0.3968], ["O", 0.4132, 0.0845, 0.021], ["O", 0.0819, 0.9122, 0.5045], ["O", 0.5809, 0.7896, 0.5072], ["O", 0.3639, 0.6132, 0.8354], ["Si", 0.894, 0.1975, 0.6966], ["Ge", 0.9868, 0.8503, 0.5878], ["O", 0.9214, 0.4066, 0.0224], ["O", 0.6913, 0.0261, 0.3005], ["O", 0.1056, 0.8128, 0.9172], ["O", 0.1392, 0.676, 0.7499], ["O", 0.8627, 0.91, 0.5594], ["Si", 0.6356, 0.7254, 0.4073], ["O", 0.1633, 0.4342, 0.0787], ["Ge", 0.8468, 0.1389, 0.9325], ["O", 0.9653, 0.7563, 0.104], ["Ge", 0.8272, 0.549, 0.4567], ["O", 0.4995, 0.4835, 0.9768], ["O", 0.1749, 0.4573, 0.2819], ["Si", 0.4542, 0.5538, 0.076], ["Ge", 0.3102, 0.4891, 0.8001], ["O", 0.9026, 0.1977, 0.0467], ["Si", 0.4371, 0.104, 0.7216], ["Si", 0.9842, 0.2976, 0.0551], ["Si", 0.4362, 0.1155, 0.4734], ["O", 0.7407, 0.5817, 0.8207], ["O", 0.8346, 0.5921, 0.0859], ["O", 0.0821, 0.2823, 0.9706], ["Si", 0.6657, 0.6816, 0.795], ["O", 0.7581, 0.3877, 0.1926], ["O", 0.4191, 0.7877, 0.6558], ["O", 0.4003, 0.8146, 0.8677], ["O", 0.8236, 0.0092, 0.9825], ["Si", 0.1515, 0.8178, 0.257], ["O", 0.6086, 0.6768, 0.6775], ["Si", 0.4394, 0.696, 0.9017], ["O", 0.5911, 0.4221, 0.3222], ["O", 0.5539, 0.6312, 0.3719], ["O", 0.0081, 0.5413, 0.1866], ["O", 0.4267, 0.6719, 0.0288], ["Si", 0.3813, 0.2004, 0.2696], ["Si", 0.6763, 0.1224, 0.3871], ["Si", 0.69, 0.133, 0.7684], ["Si", 0.7037, 0.9755, 0.0232], ["O", 0.2559, 0.4998, 0.6734], ["Si", 0.285, 0.0011, 0.3373], ["O", 0.2059, 0.4375, 0.8773], ["O", 0.5197, 0.9562, 0.2003], ["O", 0.8297, 0.5172, 0.5938], ["O", 0.0592, 0.6273, 0.0052], ["Si", 0.6421, 0.9213, 0.2385], ["O", 0.1495, 0.5935, 0.5195], ["Si", 0.1251, 0.7991, 0.7866], ["Si", 0.0798, 0.7562, 0.0321], ["Si", 0.363, 0.8605, 0.7512], ["O", 0.5922, 0.8844, 0.7038], ["O", 0.056, 0.9019, 0.288], ["O", 0.6979, 0.2409, 0.3364], ["O", 0.2627, 0.8795, 0.2938], ["O", 0.928, 0.1673, 0.8204], ["Si", 0.5125, 0.3914, 0.8857], ["Ge", 0.8034, 0.4551, 0.0806], ["O", 0.7593, 0.1058, 0.4849], ["Si", 0.7088, 0.3683, 0.3122], ["O", 0.0233, 0.8519, 0.7226], ["O", 0.9771, 0.7216, 0.5353], ["O", 0.538, 0.5605, 0.175], ["O", 0.6371, 0.0814, 0.0623], ["O", 0.5635, 0.1286, 0.7461], ["O", 0.497, 0.186, 0.2094], ["Si", 0.0889, 0.4395, 0.1847], ["O", 0.7628, 0.2022, 0.6862], ["O", 0.7189, 0.1801, 0.8873], ["O", 0.7485, 0.6646, 0.436], ["Si", 0.7292, 0.4562, 0.8496], ["Ge", 0.907, 0.4364, 0.6787], ["O", 0.7837, 0.4292, 0.3988], ["O", 0.3213, 0.086, 0.2441], ["Ge", 0.511, 0.0758, 0.1226], ["O", 0.5672, 0.6869, 0.8789], ["O", 0.3458, 0.5007, 0.121], ["O", 0.0263, 0.5008, 0.7043], ["O", 0.0246, 0.3241, 0.1787], ["O", 0.4128, 0.3961, 0.8022], ["Si", 0.0646, 0.9798, 0.393], ["Ge", 0.3924, 0.199, 0.9418], ["O", 0.7416, 0.0113, 0.7616], ["Si", 0.5212, 0.529, 0.3013], ["Ge", 0.0545, 0.6542, 0.4371], ["Ge", 0.1367, 0.5708, 0.6574], ["Si", 0.6807, 0.9024, 0.798], ["O", 0.3749, 0.0064, 0.4326], ["O", 0.3641, 0.1682, 0.8082], ["O", 0.7094, 0.8978, 0.1282], ["O", 0.6396, 0.9231, 0.9208], ["Ge", 0.8769, 0.0434, 0.5153], ["O", 0.1637, 0.7914, 0.1282], ["O", 0.4034, 0.9812, 0.7362], ["Si", 0.5481, 0.7839, 0.632], ["O", 0.6478, 0.8152, 0.3131], ["O", 0.4145, 0.139, 0.5986], ["O", 0.9432, 0.1036, 0.6217], ["O", 0.3979, 0.4982, 0.3322], ["O", 0.1723, 0.0503, 0.3815], ["Ge", 0.3085, 0.4405, 0.242], ["O", 0.5621, 0.1086, 0.4468], ["O", 0.8345, 0.4045, 0.7955], ["O", 0.2333, 0.8611, 0.7497], ["O", 0.3911, 0.2132, 0.399], ["Si", 0.9609, 0.6233, 0.0961], ["O", 0.7146, 0.4352, 0.9771], ["O", 0.51, 0.2756, 0.9448], ["Si", 0.189, 0.3576, 0.9772], ["O", 0.2895, 0.2775, 0.9934], ["O", 0.1257, 0.7105, 0.3293], ["O", 0.7429, 0.7877, 0.8021], ["O", 0.9568, 0.0505, 0.4002], ["O", 0.3195, 0.3027, 0.2238], ["O", 0.6161, 0.4075, 0.8084], ["O", 0.9424, 0.306, 0.6433]]}, "structure_after_r2scan": {"lattice_angstrom": [[12.768, -0.255, 0.258], [-0.255, 12.519, 0.232], [0.258, 0.232, 12.154]], "sites_fractional": [["O", 0.9407, 0.5909, 0.3896], ["O", 0.4172, 0.0768, 0.0165], ["O", 0.0856, 0.9255, 0.5008], ["O", 0.5709, 0.784, 0.4959], ["O", 0.3597, 0.6193, 0.8471], ["Si", 0.8924, 0.2154, 0.6759], ["Ge", 0.9968, 0.8596, 0.5956], ["O", 0.9195, 0.397, 0.022], ["O", 0.6878, 0.0204, 0.2909], ["O", 0.1102, 0.8098, 0.9243], ["O", 0.1428, 0.686, 0.7478], ["O", 0.8757, 0.9172, 0.5802], ["Si", 0.6269, 0.7157, 0.4007], ["O", 0.1753, 0.4028, 0.0935], ["Ge", 0.8415, 0.1437, 0.9177], ["O", 0.9882, 0.7364, 0.1283], ["Ge", 0.8183, 0.5552, 0.4545], ["O", 0.473, 0.481, 0.9888], ["O", 0.1737, 0.4116, 0.3004], ["Si", 0.4412, 0.5554, 0.0904], ["Ge", 0.3088, 0.4971, 0.8045], ["O", 0.8918, 0.1903, 0.039], ["Si", 0.4444, 0.1087, 0.717], ["Si", 0.9758, 0.2875, 0.0554], ["Si", 0.4375, 0.1157, 0.4681], ["O", 0.7393, 0.5945, 0.8181], ["O", 0.8591, 0.5787, 0.1057], ["O", 0.0755, 0.276, 0.9706], ["Si", 0.6635, 0.6891, 0.7908], ["O", 0.7576, 0.3766, 0.1989], ["O", 0.4215, 0.7893, 0.6594], ["O", 0.4071, 0.8178, 0.874], ["O", 0.8164, 0.0093, 0.9588], ["Si", 0.1579, 0.8221, 0.2594], ["O", 0.6057, 0.6811, 0.6743], ["Si", 0.4411, 0.6988, 0.9084], ["O", 0.591, 0.4097, 0.3339], ["O", 0.5493, 0.6147, 0.3779], ["O", 0.0265, 0.5143, 0.201], ["O", 0.4315, 0.6757, 0.0402], ["Si", 0.4003, 0.205, 0.2568], ["Si", 0.6745, 0.1071, 0.387], ["Si", 0.6909, 0.1437, 0.7526], ["Si", 0.6983, 0.9747, 0.0061], ["O", 0.2483, 0.5121, 0.6803], ["Si", 0.2822, 0.0116, 0.3334], ["O", 0.2107, 0.4309, 0.8866], ["O", 0.5187, 0.9525, 0.1971], ["O", 0.831, 0.5318, 0.5957], ["O", 0.0805, 0.6185, 0.0195], ["Si", 0.6372, 0.9166, 0.2298], ["O", 0.1267, 0.5802, 0.5239], ["Si", 0.1338, 0.805, 0.7909], ["Si", 0.0952, 0.7477, 0.0435], ["Si", 0.3711, 0.8639, 0.7554], ["O", 0.5962, 0.8891, 0.684], ["O", 0.0619, 0.9015, 0.2829], ["O", 0.6995, 0.2332, 0.3522], ["O", 0.2628, 0.8893, 0.2962], ["O", 0.9232, 0.1775, 0.8011], ["Si", 0.4992, 0.4008, 0.8909], ["Ge", 0.8095, 0.4498, 0.0857], ["O", 0.7515, 0.0737, 0.4834], ["Si", 0.7067, 0.3615, 0.3233], ["O", 0.0398, 0.8641, 0.729], ["O", 0.9846, 0.7302, 0.5498], ["O", 0.5277, 0.5426, 0.1827], ["O", 0.6382, 0.0792, 0.0472], ["O", 0.5672, 0.141, 0.7352], ["O", 0.5122, 0.1857, 0.1936], ["Si", 0.0939, 0.4075, 0.1981], ["O", 0.7646, 0.2171, 0.6655], ["O", 0.7194, 0.1867, 0.8734], ["O", 0.738, 0.664, 0.4319], ["Si", 0.7226, 0.47, 0.8566], ["Ge", 0.9018, 0.4521, 0.6846], ["O", 0.7791, 0.4313, 0.4042], ["O", 0.3339, 0.0932, 0.237], ["Ge", 0.5151, 0.0717, 0.114], ["O", 0.5653, 0.6874, 0.8793], ["O", 0.3277, 0.5251, 0.1495], ["O", 0.014, 0.5164, 0.729], ["O", 0.0139, 0.3031, 0.1823], ["O", 0.4116, 0.4108, 0.7982], ["Si", 0.0648, 0.9854, 0.3822], ["Ge", 0.3882, 0.1925, 0.9406], ["O", 0.7371, 0.0236, 0.7409], ["Si", 0.5165, 0.5094, 0.3136], ["Ge", 0.047, 0.6598, 0.4447], ["Ge", 0.1292, 0.5745, 0.6677], ["Si", 0.6786, 0.9105, 0.7795], ["O", 0.3594, 0.016, 0.4366], ["O", 0.3693, 0.1676, 0.8035], ["O", 0.702, 0.8957, 0.1143], ["O", 0.6328, 0.9263, 0.9052], ["Ge", 0.8772, 0.0426, 0.5101], ["O", 0.1789, 0.7941, 0.1301], ["O", 0.4182, 0.9834, 0.735], ["Si", 0.5462, 0.7847, 0.6259], ["O", 0.6402, 0.8044, 0.2996], ["O", 0.4178, 0.1462, 0.5937], ["O", 0.9412, 0.1324, 0.5917], ["O", 0.3962, 0.4713, 0.3522], ["O", 0.1689, 0.0622, 0.3613], ["Ge", 0.3062, 0.4288, 0.2564], ["O", 0.558, 0.0884, 0.4434], ["O", 0.8197, 0.4123, 0.7987], ["O", 0.245, 0.8665, 0.7568], ["O", 0.411, 0.2171, 0.388], ["Si", 0.9837, 0.6048, 0.1164], ["O", 0.7152, 0.4543, 0.9892], ["O", 0.4964, 0.281, 0.9454], ["Si", 0.1881, 0.3391, 0.981], ["O", 0.2757, 0.2505, 0.9891], ["O", 0.1308, 0.715, 0.3384], ["O", 0.7383, 0.7983, 0.7892], ["O", 0.9544, 0.0434, 0.3878], ["O", 0.3479, 0.3083, 0.2058], ["O", 0.6088, 0.4259, 0.8224], ["O", 0.9418, 0.3315, 0.6345]]}, "run_times": ["r²SCAN and HSE06 on the channel's crystal in our DFT code (4 atoms): 11 s on 16 vCPUs (Intel Xeon).", "melt, quench and vibrations of the glass with PET-MAD, 6 runs (120 atoms): 1,180 to 2,224 s each on 4 vCPUs (AMD EPYC, Intel Xeon).", "r²SCAN relaxation of the glass in our DFT code, 6 runs (120 atoms): 95 to 246 s each on 16 vCPUs (AMD EPYC, Intel Xeon).", "levels of the glass in our DFT code, once with HSE06 and twice with dielectric-dependent PBE0, 6 runs (120 atoms): 286 to 622 s each on 16 vCPUs (AMD EPYC).", "melt and quench of the insulator on the channel with PET-MAD, 10 runs (297 atoms): 707 to 2,420 s each on 16 vCPUs (AMD EPYC, Intel Xeon).", "r²SCAN relaxation of the stack in our DFT code, 10 runs (387 atoms): 380 to 1,516 s each on 16 vCPUs (AMD EPYC, Intel Xeon)."]}